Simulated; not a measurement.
{"formula": "MnPdSb4", "space_group": "P2/m", "property": "magnetic moments under pressure", "method": {"name": "r²SCAN, from cells of slightly less and more volume with the shape and atoms relaxed, at 0 K", "program": "dft", "known_error": "In our tests of r²SCAN on three strongly magnetic metals, the net moment's fall with pressure was within 12% of the measured one in two of them, but three times too small in YFe₂, and in 29 crystals whose d ln m/d ln V was 1 or more, another meta-GGA found no magnetic order in half, and typically differed by a factor of two in the rest."}, "notes": ["The values leave out spin–orbit coupling.", "The remaining notes are on the crystal's structure and ground state.", "r²SCAN can give a metal moments that are too large, or that the real one lacks, and can choose the wrong order."], "caution": "The crystal's structure or ground state is in some doubt; see the notes after the results.", "structure": {"cell": {"a": 5.494, "b": 3.948, "c": 6.66, "beta": 89.76}, "sites": [["Mn", "1a", 0, 0, 0], ["Pd", "1h", 0.5, 0.5, 0.5], ["Sb", "2m", 0.2042, 0, 0.6322], ["Sb", "2n", 0.2956, 0.5, 0.1356]], "relaxed_in": "r²SCAN", "starting_structure": "a calculated one, made by putting other elements into a structure from the Materials Project or the Crystallography Open Database and relaxing it with the learned potential PET-OMat"}, "values": {"log_moment_slope_with_log_volume": 1.42, "hydrostatic_bulk_modulus_GPa": 61.9}, "ground_state": {"method": "r²SCAN", "program": "dft", "energy_above_hull_meV_per_atom": 29, "magnetic_order": "antiferromagnetic"}, "notes_on_the_results": {"notes": ["With 2% less and more volume (steps of 0.02 in ln V), and the shape and atoms relaxed, in the same magnetic order, the pressure changes by +1.27 and −1.20 GPa, which is a bulk modulus of 61.9 GPa. Each 1% of volume changes a by 0.07%, b by 0.67% and c by 0.26%, and the angles too.", "The integral of the spin density's size, which is 0.74 μB per atom, changes by −2.94% when squeezed and by +2.76% when stretched, so d ln m/d ln V is 1.42.", "The remaining notes are on the crystal's structure and ground state.", "The crystal's relaxation moved far from the starting structure."]}, "run_times": {"this_property": ["r²SCAN relaxation in a fixed cell, 9 runs (12 atoms, 336 k-points, spin-polarised): from 29 s (1 step) to 50 s (4 steps) on 16 vCPUs (AMD EPYC), summing to 5.8 min."]}}